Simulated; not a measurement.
{"formula": "SrSO4", "space_group": "Pnma", "property": "band gap under pressure", "method": {"name": "r²SCAN, from cells of slightly less and more volume with the shape and atoms relaxed, at 0 K", "program": "dft", "known_error": "In our tests of r²SCAN on nine mostly stiff crystals without moments, the gap's dE/d ln V was on average 1.0 eV from the measured one and its dE/dP 7 meV per GPa, though a soft crystal's error per GPa can be many times that."}, "notes": ["The remaining notes are on the crystal's structure and ground state.", "The gap in r²SCAN is typically 20 to 30% too narrow, by our tests."], "caution": "Some of these results are doubtful; see the notes after them.", "values": {"gap_slope_with_pressure_meV_per_GPa": 92.5, "gap_slope_with_log_volume_eV": -6.23, "least_direct_gap_slope_with_log_volume_eV": -5.95, "hydrostatic_bulk_modulus_GPa": 67.4}, "measured": ["Measured: bulk modulus 61 GPa (synchrotron powder XRD in a diamond anvil cell).", "Measured: bulk modulus 82.5 GPa (celestite, isotropic polycrystalline average).", "Measured: bulk modulus 81.9 GPa (celestite)."], "structure": {"cell": {"a": 8.361, "b": 5.353, "c": 6.883}, "sites": [["Sr", "4c", 0.1838, 0.25, 0.1572], ["S", "4c", 0.0629, 0.25, 0.6842], ["O", "4c", 0.1952, 0.25, 0.542], ["O", "4c", 0.4057, 0.25, 0.9095], ["O", "8d", 0.0781, 0.0249, 0.8104]], "relaxed_in": "r²SCAN", "starting_structure": "a measured one from the Crystallography Open Database"}, "ground_state": {"method": "r²SCAN", "program": "dft", "energy_above_hull_meV_per_atom": 0, "band_gap_eV": 6.98, "magnetic_order": "none"}, "notes_on_the_results": {"notes": ["With 2% less and more volume (steps of 0.02 in ln V), and the shape and atoms relaxed, the pressure changes by +1.42 and −1.28 GPa, which is a bulk modulus of 67.4 GPa. Each 1% of volume changes a by 0.27%, b by 0.43% and c by 0.30%.", "The r²SCAN gap changes by +124 meV when squeezed and by −125 meV when stretched, so dE/d ln V is −6.23 eV and dE/dP is 92.5 meV per GPa.", "The least direct gap changes by +118 meV when squeezed and by −120 meV when stretched, so its dE/d ln V is −5.95 eV and its dE/dP is 88.3 meV per GPa.", "Its elastic constants didn't settle whether the structure is mechanically stable, and these results are for it with its symmetry kept."]}, "run_times": {"this_property": ["r²SCAN relaxation in a fixed cell, 6 runs (24 atoms, 120 k-points): from 8 s (2 steps) to 19 s (5 steps) on 16 vCPUs, summing to 81 s.", "r²SCAN single point with band energies, 3 runs (24 atoms, 36 k-points, bands at 49 k-points): 7 to 10 s each on 16 vCPUs (AMD EPYC), summing to 27 s.", "Together these used 29 vCPU-minutes."]}}